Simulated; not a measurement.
{"formula": "C9H20Cl4N4O2Si", "space_group": "P2_1", "property": "effective masses", "method": {"name": "r²SCAN+rVV10 without spin–orbit coupling or phonons, as the bare bands' conductivity masses, averaged over each edge's carriers at 300 K", "program": "The DFT code and BoltzTraP2 26.3.1"}, "notes": ["A carrier's mass is the harmonic mean over directions.", "The distance to the next band is the least at one k-point, among the states within 0.1 eV of the edge.", "Values are capped at 50 mₑ. A heavier mass is only rough, and the interpolation's noise can make it far too light.", "Coordinates of k are in the reciprocal axes of the conventional cell.", "The remaining notes are on the crystal's structure and ground state.", "In a crystal of molecules, the gap in r²SCAN+rVV10 was typically 35 to 45% narrower than by G₀W₀ in our tests."], "caution": "The crystal's structure or ground state is in some doubt; see the notes after the results.", "values": {"electron_mass_mₑ": 4.5, "electron_masses_by_direction_mₑ": {"at 15° from [101]": 2.4, "at 11° from [10−1]": 4.1, "along b": "over 50"}, "electron_density_of_states_mass_mₑ": 4.7, "effective_density_of_conduction_states_at_300_K_per_cm3": 2.6e+20, "conduction_bottom_at": "zone-boundary point k = (0, 0, 0.5)", "distance_to_the_next_conduction_band_eV": 0.0, "hole_mass_mₑ": 9.2, "hole_masses_by_direction_mₑ": {"at 7° from c": 3.6, "at 7° from the normal to the bc plane": 21, "along b": "over 50"}, "hole_density_of_states_mass_mₑ": 9.3, "effective_density_of_valence_states_at_300_K_per_cm3": 7.2e+20, "valence_top_at": "zone-boundary point k = (0.5, 0, 0)", "distance_to_the_next_valence_band_eV": 0.0}, "structure": {"cell": {"a": 6.032, "b": 21.054, "c": 6.543, "beta": 99.34}, "sites": [["N", "2a", 0.0093, 0, 0.2825], ["N", "2a", 0.0363, 0.2321, 0.4331], ["N", "2a", 0.1226, 0.4872, 0.5534], ["N", "2a", 0.0937, 0.2947, 0.3614], ["H", "2a", -0.06, 0.3552, 0.1221], ["H", "2a", 0.146, 0.775, 0.9028], ["H", "2a", 0.0782, 0.5832, 0.4712], ["H", "2a", 0.1048, 0.9259, 0.6205], ["H", "2a", 0.1226, 0.0295, 0.6674], ["H", "2a", 0.0898, 0.6988, 0.3149], ["H", "2a", 0.1582, 0.5319, 0.2746], ["H", "2a", 0.115, 0.9629, 0.033], ["H", "2a", 0.1745, 0.4222, 0.3263], ["H", "2a", 0.2443, 0.8246, 0.7151], ["H", "2a", 0.2467, 0.2567, 0.1206], ["H", "2a", 0.3922, 0.5443, 0.6859], ["H", "2a", 0.4108, 0.4642, 0.773], ["H", "2a", 0.4624, 0.2821, 0.7317], ["H", "2a", 0.3436, 0.3338, 0.2105], ["H", "2a", 0.4932, 0.3552, 0.8692], ["H", "2a", 0.4621, 0.4838, 0.5152], ["H", "2a", 0.4258, 0.2646, 0.3629], ["H", "2a", 0.4591, 0.5594, 0.0731], ["H", "2a", 0.5401, 0.3516, 0.6101], ["Si", "2a", 0.1359, 0.3534, 0.6304], ["C", "2a", 0.1028, 0.8139, 0.7935], ["C", "2a", 0.0536, 0.5373, 0.3946], ["C", "2a", 0.032, 0.7395, 0.3935], ["C", "2a", 0.0725, 0.4234, 0.4503], ["C", "2a", 0.0176, 0.9534, 0.1569], ["C", "2a", 0.367, 0.495, 0.6388], ["C", "2a", 0.291, 0.287, 0.2567], ["C", "2a", 0.4351, 0.3334, 0.7183], ["C", "2a", 0.5031, 0.6097, 0.0703], ["O", "2a", 0.0706, 0.3968, 0.8433], ["O", "2a", 0.0375, 0.7949, 0.2988], ["Cl", "2a", 0.241, 0.1154, 0.0273], ["Cl", "2a", 0.2892, 0.6522, 0.9077], ["Cl", "2a", 0.4647, 0.1379, 0.6705], ["Cl", "2a", 0.471, 0.9518, 0.8331]], "relaxed_in": "r²SCAN+rVV10", "starting_structure": "a measured one from the Crystallography Open Database"}, "ground_state": {"method": "r²SCAN+rVV10", "program": "dft", "energy_above_hull_meV_per_atom": 410, "magnetic_order": "none"}, "notes_on_the_results": {"notes": ["Electrons, whose edge lies at the zone-boundary point k = (0, 0, 0.5): 2.37 mₑ at 15° from [101], 4.12 at 11° from [10−1] and 140 along b, with a harmonic mean of 4.46. Their density-of-states mass, with all bands and valleys, is 4.73 mₑ. At the edge's own wavevector, the next band lies 0.01 eV higher. Among the states within 0.1 eV of the edge, that vertical distance falls to zero.", "Holes, whose edge lies at the zone-boundary point k = (0.5, 0, 0): 3.62 mₑ at 7° from c, 20.7 at 7° from the normal to the bc plane and over 2700 along b, with a harmonic mean of 9.24. Their density-of-states mass, with all bands and valleys, is 9.34 mₑ. Two bands meet at the edge, to within 5 meV.", "The remaining notes are on the crystal's structure and ground state.", "The crystal's relaxation moved far from the starting structure.", "Its volume ends 7% smaller than in the measured structure from which it began. The calculation leaves out thermal and zero-point expansion."], "on_the_method": {"known_error": "We have no test on crystals of molecules or on bands as narrow as its electrons' and holes', whose masses depend strongly on the functional, and whose real carriers often hop as small polarons."}}, "run_times": {"this_property": ["r²SCAN+rVV10 single point with band energies, 4 runs (80 atoms, 16 k-points): from 42 s (bands at 31 k-points) to 8.1 min (bands at 191 k-points) on 16 vCPUs, summing to 18 min.", "BoltzTraP2, band interpolation and Boltzmann transport (80 atoms, 8 bands, 182 irreducible k-points): 3 s on 4 vCPUs (Intel Xeon).", "Together these used 4.8 vCPU-hours."]}}